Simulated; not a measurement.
{"formula": "Cs2Bi2MnS5", "space_group": "Pnma", "property": "effective masses", "method": {"name": "r²SCAN+rVV10 without spin–orbit coupling or phonons, as the bare bands' conductivity masses, averaged over each edge's carriers at 300 K", "program": "The DFT code and BoltzTraP2 26.3.1", "known_error": "We have no test on magnets or on bands as narrow as its holes', whose masses depend strongly on the functional, and whose real carriers often hop as small polarons."}, "notes": ["A carrier's mass is the harmonic mean over directions.", "The distance to the next band is the least at one k-point, among the states within 0.1 eV of the edge.", "Spin–orbit coupling on its heavy atoms can change the masses markedly.", "The moments are held in their order, which a real crystal may have lost at 300 K. Another order, even of nearly the same energy, can halve or double a heavy mass.", "Values are capped at 50 mₑ. A heavier mass is only rough, and the interpolation's noise can make it far too light.", "The remaining notes are on the crystal's structure and ground state.", "Without spin–orbit coupling, the gap in r²SCAN+rVV10 of a compound of Pb, Bi or Po can be far wider than the real one, as it is in PbTe and Bi₂Te₃.", "With spin–orbit coupling a gap in r²SCAN+rVV10 is usually too narrow, so it needn't be nearer the real one than the gap without.", "r²SCAN+rVV10 can choose the wrong magnetic order, or give one to a crystal that really has none."], "caution": "The crystal's structure or ground state is in some doubt; see the notes after the results.", "structure": {"cell": {"a": 15.835, "b": 4.121, "c": 18.28}, "sites": [["Cs", "4c", 0.0069, 0.25, 0.1233], ["Cs", "4c", 0.4626, 0.25, 0.8831], ["Bi", "4c", 0.2529, 0.25, 0.5169], ["Bi", "4c", 0.2923, 0.25, 0.1973], ["Mn", "4c", 0.2083, 0.25, 0.8549], ["S", "4c", 0.1067, 0.25, 0.7557], ["S", "4c", 0.139, 0.25, 0.9722], ["S", "4c", 0.2123, 0.25, 0.3446], ["S", "4c", 0.3186, 0.25, 0.6491], ["S", "4c", 0.3652, 0.25, 0.0616]], "relaxed_in": "r²SCAN+rVV10", "starting_structure": "a calculated one from the Materials Project"}, "values": {"electron_mass_mₑ": 0.58, "electron_masses_by_direction_mₑ": {"along c": 0.26, "along b": 0.73, "along a": "over 50"}, "electron_density_of_states_mass_mₑ": 1.6, "effective_density_of_conduction_states_at_300_K_per_cm3": 5.1e+19, "distance_to_the_next_conduction_band_of_its_spin_eV": 0.0, "hole_mass_mₑ": 6.9, "hole_masses_by_direction_mₑ": {"along b": 3.8, "along c": 6.4, "along a": "over 50"}, "hole_density_of_states_mass_mₑ": 9.1, "effective_density_of_valence_states_at_300_K_per_cm3": 6.9e+20, "distance_to_the_next_valence_band_of_its_spin_eV": 0.0}, "ground_state": {"method": "r²SCAN+rVV10", "program": "dft", "energy_above_hull_meV_per_atom": 1, "magnetic_order": "antiferromagnetic"}, "notes_on_the_results": {"notes": ["Electrons: 0.26 mₑ along c, 0.73 along b and 95 along a, with a harmonic mean of 0.58. Their density-of-states mass, with all bands and valleys, is 1.60 mₑ. Two bands of one spin meet at the edge, to within 5 meV.", "Holes: 3.82 mₑ along b, 6.41 along c and 58 along a, with a harmonic mean of 6.89. Their density-of-states mass, with all bands and valleys, is 9.13 mₑ. At the edge's own wavevector, the next band of its spin lies 0.01 eV lower. Among the states within 0.1 eV of the edge, that vertical distance falls to zero.", "The magnetic cell is twice as large as the crystal's primitive cell. That folds the bands, so the next band can be the same one, brought from another wavevector.", "The remaining notes are on the crystal's structure and ground state.", "The ground state's band edges weren't searched for again with spin–orbit coupling, so its gap with that may be too wide."]}, "run_times": {"this_property": ["r²SCAN+rVV10 single point with band energies, 13 runs (80 atoms, 20 k-points, spin-polarised): from 1.8 min (bands at 1 k-point) to 13 min (bands at 133 k-points) on 16 vCPUs (AMD EPYC), summing to 2.1 h.", "BoltzTraP2, band interpolation and Boltzmann transport (80 atoms, 48 bands, 628 irreducible k-points): 19 s on 4 vCPUs (AMD EPYC).", "Together these used 34 vCPU-hours."]}}